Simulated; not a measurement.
{"formula": "Ca3AlN3", "space_group": "P6_3/m", "property": "refractive index and optical absorption", "method": {"name": "r²SCAN by independent particles, moved to HSE06's gap, without excitons, local fields, phonons or spin–orbit coupling", "program": "dft", "known_error": "In our tests on 54 crystals with direct gaps over 1.2 eV, it missed the refractive index measured below the gap by 3% on average, while Abbe numbers were about a quarter too high, and absorption near the edge was often only half the measured."}, "notes": ["The onsets share the error of HSE06's gap. In our tests on 150 semiconductors to which it gave 1 to 4 eV, HSE06 missed the measured gap by 0.3 eV on average, and was up to about 1 eV too narrow in ionic ones.", "The remaining notes are on the crystal's structure and ground state.", "The gap in r²SCAN is typically 20 to 30% too narrow, by our tests."], "caution": "The crystal's structure or ground state is in some doubt; see the notes after the results.", "values": {"refractive_index_at_long_wavelengths": 2.31, "electronic_permittivity": 5.33, "refractive_index_at_589_nm": 2.59, "refractive_index_at_589_nm_by_polarisation": {"across c": 2.7, "along c": 2.36}, "birefringence_at_long_wavelengths": 0.166, "birefringence_at_589_nm": 0.341, "abbe_number": null, "onset_of_direct_absorption_at_1_per_μm_eV": 2.19, "onset_above_band_gap_eV": 0.43, "onset_of_direct_absorption_at_10_per_μm_eV": 2.92, "direct_absorption_at_589_nm_per_μm": 0, "efficiency_of_an_ideal_solar_cell_0.5_μm_thick_by_direct_absorption_percent": 14.4}, "structure": {"cell": {"a": 7.169, "c": 5.03}, "sites": [["Ca", "6h", 0.3517, 0.0715, 0.25], ["Al", "2c", "1/3", "2/3", 0.25], ["N", "6h", 0.0933, 0.6959, 0.25]], "relaxed_in": "r²SCAN", "starting_structure": "a guess, made by putting other elements into another crystal's structure, and relaxing or resizing it with learned potentials"}, "ground_state": {"method": "r²SCAN", "program": "dft", "energy_above_hull_meV_per_atom": 70, "magnetic_order": "none"}, "notes_on_the_results": {"notes": ["Every transition is moved up by 0.60 eV, which makes the least direct gap 1.78 eV, as in HSE06. That is also its band gap, to within 0.02 eV.", "The transition across r²SCAN's least direct gap, at Γ, is forbidden or nearly so: its Kane energy 2|p|²/m is under 0.01 eV. The first transition at that point whose mean Kane energy is 1 eV or more lies 0.40 eV higher.", "Direct absorption that is under 1 per μm, but can still matter in a thick piece, begins at the least direct gap of 1.78 eV.", "Some polarisation reaches 1 per μm at 2.18 eV, and at 2.54 eV all of them do, a spread of 0.36 eV. By axis, it is first reached at 2.18 eV across c and 2.54 eV along c.", "Up to 9 eV, the mean ε₂, smoothed by 0.1 eV, has peaks of 3.9 at 3.4 eV, 7.1 at 4.3 eV and 5.1 at 6.6 eV.", "The mean index rises by 0.1895 from 656 to 486 nm, for an Abbe number of 8.4, which doesn't count, since the crystal absorbs at or near those wavelengths.", "Sunlight (AM1.5G) offers 20.8 mA/cm² above the band gap of 1.76 eV, of which a film 500 nm thick on a mirror, with no reflection at its front, absorbs 10.9. With only the radiative loss of a perfect absorber with that gap, a film's efficiency would be 14.4%.", "The remaining notes are on the crystal's structure and ground state.", "The crystal lies 70 meV per atom above another structure of this formula, one from the Materials Project in space group P2_1/c."]}, "run_times": {"this_property": ["HSE06 single point with band energies (14 atoms, 96 k-points, bands at 1 k-point): 29 s on 16 vCPUs (Intel Xeon).", "r²SCAN single point with independent-particle optics (14 atoms, 96 k-points, 125 bands, k·p interpolation between the k-points): 73 s on 4 vCPUs (Intel Xeon).", "r²SCAN single point with independent-particle optics (14 atoms, 96 k-points, 1 k-point for the optics, 49 empty bands): 21 s on 4 vCPUs (Intel Xeon).", "Together these used 14 vCPU-minutes."]}}